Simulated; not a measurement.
{"film": "amorphous In–Ga–Zn oxide (In:Ga:Zn = 1:3:2)", "defect": "an oxygen vacancy", "method": "Plane-wave PAW DFT in VASP 6.6.1, with the potentials In_d, Ga_d_GW, Zn, O and H, at 450 eV, in a periodic amorphous cell of about 72 metal atoms, made self-consistent at the one k-point (¼, ¼, ¼). Each run begins with a rough one in PBEsol, which in a charged cell gives a BRMIX warning, as it starts from neutral atoms. Every run is a single point at a structure that r²SCAN relaxed in our DFT code, in a cell that a learned potential had quenched. A defect's structure is a minimum from a search about one site. It needn't be the lowest there, nor its charge the stable one. The cell has one defect for about 100 O, and a uniform background cancels any charge. Its O are matched to the perfect film's by the least movement, which also names any vacant site, and a distance from the defect is from the nearest of that site and its H. The O K edge is the absorption of X-rays by one O's 1s electron, in the dipole approximation, as the mean of three polarisations. The cell is made self-consistent, without spin, with a whole 1s electron or half of one taken from that O and from the cell, in the meta-GGA r²SCAN or LAK. With that density held, the empty levels are found at four special k-points. A line's energy is its level, plus the cost in total energy of the whole hole in the same functional, plus one constant for each method, which puts crystalline ZnO's highest peak at 537.6 eV, the median of seven published spectra, which span 1.1 eV. Lines are Gaussians, 1 eV wide at half height, and there are no vibrations or excitations of a second electron. Everything is for 528 to 548 eV. The edge is where the cross-section first reaches 0.25 Mb, the mean energy is weighted by it, and a peak is a maximum that stands out by 3% of the highest. An initial-state shift is the depth of r²SCAN's 1s level with no hole, less the mean in the perfect cell. For that, the levels of the half of the atoms that lie furthest from the defect are aligned with the perfect cell's. The O is the hydroxyl's, or at a vacancy the one within 4 Å whose level the vacancy changes most, up or down. It's compared with the O at the same site of the perfect film. A film's spectrum would be the mean over all its O. The initial-state shifts aren't corrected for the charged defect's periodic images or background. In, Ga and Zn count as bonded to O within 2.65, 2.35 and 2.5 Å, and to H within 2.45, 2.2 and 2.25, and H to O within 1.3.", "film's_making": "The film is modelled by 8 cubic, periodic and stoichiometric cells of 168 atoms, with no surface and no hydrogen of their own. A learned potential cooled each from a melt, at 10 K/ps from 1,900 to 700 K, at no pressure. r²SCAN relaxed the cells to zero pressure, though a cube keeps a shear stress of about 1 GPa, and aged them: it put a vacancy (neutral, and +2) or a proton at each O, or a hydride beside each metal atom, relaxed, undid that and relaxed again, and kept any form that was over 0.04 eV lower with no O–O or metal–metal bond. A wider search can still find lower ones. A sputtered or ALD film isn't made so, and its structure may differ.", "known_errors": "At three sites in r²SCAN with a whole hole, a 3×3×3 mesh in place of the four k-points changed the cross-section by 1% on average, and moved the edge and peaks by at most 0.1 eV, though a faint peak can come or go. No larger cell was tried, and no second code has repeated a spectrum.", "lab_check": "Six measured peaks of crystalline β-Ga₂O₃, In₂O₃ and Mg(OH)₂ were compared with our nearest ones. On the scale that we had fixed beforehand, from the highest peaks of ZnO and MgO, r²SCAN's with a whole hole were 1.0 eV off on average, or 30% of the peaks' spacing, which misses our bar of 15%. That matched different peaks of MgO, so after seeing the spectra we set the scale here on ZnO alone. On it the miss is 0.5 eV (15%) with a whole hole in either functional, which is no fresh test. Half a hole does as well on the oxides, but gives no separate first peak in the hydroxide. The heights weren't checked, and we found no measured spectrum of a film like these or of a defect.", "series": "O K edges: oxygen vacancies in amorphous In–Ga–Zn oxide (In:Ga:Zn = 1:3:2)", "cell": {"name": "cell 3, site 119", "atoms_with_no_defect": "In12 Ga36 Zn24 O96", "side_Å": 12.78, "film's_density_g/cm³": 5.48}, "charge": "+2", "metals_about_the_vacant_site_in_the_perfect_film": "InGaZn", "atoms_within_4_Å_of_the_defect_or_described_below,_by_their_numbers_in_this_cell,_xyz_in_Å": "the vacant site: 0.00 0.00 0.00; O 107: -2.24 -0.14 -0.34; Zn 69: -1.05 -0.97 -1.92; In 7: -1.76 1.68 0.70; Ga 46: 2.23 -1.21 1.15; O 113: 1.17 -2.66 0.64; O 142: 1.22 -0.74 2.69; O 145: -0.20 2.99 0.55; O 132: -1.02 1.28 2.60; Zn 66: -0.69 -0.65 2.95; O 127: 2.05 1.51 -1.84; O 162: 0.65 -1.08 -2.90; O 150: 2.89 -1.20 -0.68; Zn 57: 0.81 2.93 -1.16; O 137: 3.05 0.60 1.09; Ga 14: -2.75 -1.77 0.48; O 134: -1.79 0.61 -2.80; O 136: -1.67 -2.83 -0.87; Ga 44: 3.24 0.64 -0.81; O 146: -1.91 -1.92 2.10; Zn 52: 1.36 0.71 -3.48; O 165: -2.64 2.49 -1.25; Zn 56: 2.26 -2.04 -2.36; Ga 38: -3.36 0.80 -1.73", "O": "atom 137", "is": "the most changed O within 4 Å", "neighbours_(and_how_many_O_each_metal_has)": "Ga at 1.88 Å (4 O), Ga at 1.90 Å (4 O), Ga at 1.99 Å (5 O)", "from_the_defect_Å": 3.3, "in_the_perfect_film": "Ga at 1.83 Å (4 O), Ga at 1.84 Å (4 O)", "moved_from_there_Å": 0.46, "initial-state_shift_in_r²SCAN_eV": 0.29, "of_which_the_change_from_the_perfect_film_eV": 0.72, "absorption_in_the_perfect_film": {"cross-section_in_Mb_at_every_0.5_eV_from_528_eV": {"r²SCAN, whole hole": "0.00 0.00 0.00 0.00 0.00 0.02 0.06 0.15 0.33 0.57 0.77 0.89 0.86 0.80 0.83 0.92 0.97 0.94 0.79 0.68 0.62 0.58 0.66 0.72 0.63 0.56 0.52 0.49 0.45 0.37 0.30 0.27 0.26 0.26 0.27 0.28 0.30 0.31 0.33 0.34 0.33", "r²SCAN, half a hole": "0.00 0.00 0.00 0.00 0.01 0.03 0.08 0.17 0.30 0.46 0.63 0.77 0.82 0.83 0.86 0.93 1.07 1.11 1.08 0.96 0.78 0.68 0.80 0.89 0.83 0.77 0.74 0.71 0.61 0.47 0.39 0.34 0.33 0.32 0.32 0.34 0.35 0.36 0.37 0.36 0.36", "LAK, whole hole": "0.00 0.00 0.00 0.00 0.00 0.02 0.07 0.16 0.34 0.57 0.75 0.86 0.84 0.80 0.86 0.95 0.97 0.90 0.73 0.64 0.57 0.52 0.59 0.67 0.62 0.56 0.51 0.49 0.44 0.36 0.30 0.26 0.25 0.26 0.26 0.28 0.30 0.31 0.33 0.33 0.33"}, "peaks_in_eV_(and_Mb)": {"r²SCAN, whole hole": "533.6 (0.89), 536.1 (0.97), 539.4 (0.73)", "r²SCAN, half a hole": "536.5 (1.11), 539.4 (0.89)", "LAK, whole hole": "533.6 (0.86), 536.0 (0.97), 539.5 (0.67)"}, "edge_eV": {"r²SCAN, whole hole": 531.82, "r²SCAN, half a hole": 531.83, "LAK, whole hole": 531.79}, "mean_energy_eV": {"r²SCAN, whole hole": 538.25, "r²SCAN, half a hole": 538.62, "LAK, whole hole": 538.24}}, "absorption_with_the_defect": {"cross-section_in_Mb_at_every_0.5_eV_from_528_eV": {"r²SCAN, whole hole": "0.00 0.00 0.00 0.00 0.00 0.00 0.01 0.03 0.09 0.23 0.52 0.84 1.13 1.26 1.20 0.96 0.83 0.81 0.82 0.75 0.60 0.49 0.45 0.48 0.56 0.59 0.55 0.56 0.61 0.65 0.61 0.49 0.38 0.31 0.29 0.32 0.32 0.33 0.32 0.32 0.31", "r²SCAN, half a hole": "0.00 0.00 0.00 0.00 0.00 0.00 0.02 0.05 0.11 0.23 0.38 0.58 0.85 1.16 1.26 1.15 1.02 1.02 1.07 1.03 0.85 0.62 0.52 0.56 0.66 0.67 0.66 0.70 0.80 0.85 0.79 0.63 0.47 0.40 0.40 0.40 0.39 0.38 0.36 0.35 0.36", "LAK, whole hole": "0.00 0.00 0.00 0.00 0.00 0.00 0.01 0.03 0.10 0.29 0.58 0.85 1.08 1.21 1.16 0.94 0.82 0.81 0.79 0.68 0.53 0.44 0.40 0.43 0.53 0.58 0.54 0.54 0.60 0.63 0.60 0.50 0.39 0.31 0.29 0.32 0.33 0.33 0.32 0.31 0.31"}, "peaks_in_eV_(and_Mb)": {"r²SCAN, whole hole": "534.6 (1.26), 540.3 (0.59), 542.5 (0.65)", "r²SCAN, half a hole": "534.9 (1.26), 537.0 (1.07), 542.5 (0.85)", "LAK, whole hole": "534.6 (1.22), 540.4 (0.58), 542.5 (0.63)"}, "edge_eV": {"r²SCAN, whole hole": 532.53, "r²SCAN, half a hole": 532.57, "LAK, whole hole": 532.42}, "mean_energy_eV": {"r²SCAN, whole hole": 538.69, "r²SCAN, half a hole": 539.09, "LAK, whole hole": 538.67}}, "change_from_the_perfect_film_eV": {"edge": {"r²SCAN, whole hole": 0.72, "r²SCAN, half a hole": 0.74, "LAK, whole hole": 0.63}, "mean energy": {"r²SCAN, whole hole": 0.44, "r²SCAN, half a hole": 0.47, "LAK, whole hole": 0.43}}, "run_times": ["r²SCAN ground state, with core levels and field gradients, in VASP, 2 runs (167 to 168 atoms): 596 to 757 s each on 16 vCPUs (AMD EPYC, Intel Xeon).", "r²SCAN single point with a core hole, and its absorption at that density, in VASP, 2 runs (167 to 168 atoms): 1,995 to 3,053 s each on 16 vCPUs (AMD EPYC).", "r²SCAN single point with half a core hole, and its absorption at that density, in VASP, 2 runs (167 to 168 atoms): 1,923 to 2,734 s each on 16 vCPUs (AMD EPYC).", "LAK single point with a core hole, and its absorption at that density, in VASP, 2 runs (167 to 168 atoms): 2,117 to 2,845 s each on 16 vCPUs (Intel Xeon).", "LAK ground state, with core levels and field gradients, in VASP, 2 runs (167 to 168 atoms): 781 to 956 s each on 16 vCPUs (AMD EPYC)."]}